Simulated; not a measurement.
{"formula": "CsAgBr6", "space_group": "P-1", "property": "spin–orbit splittings at the band edges", "method": {"name": "r²SCAN with spin–orbit coupling", "program": "dft", "known_error": "In our tests on 11 semiconductors with no atom heavier than tellurium, r²SCAN's split-off energies were typically 5% under the measured ones (in Carrier and Wei, arXiv:cond-mat/0403409), while its gaps are usually too narrow, and its spin splittings have had only one test against measurement (Sakano et al., arXiv:1205.3005)."}, "notes": ["The bands, and so the gap, were made self-consistent with spin–orbit coupling, with no atom moved.", "The crystal has an inversion, which with time reversal keeps every level twofold, so no band's spins are split.", "Coordinates of k are in the reciprocal axes of the conventional cell.", "The remaining notes are on the crystal's structure and ground state.", "r²SCAN+rVV10 puts Cu's and Ag's filled d levels too high, so such a compound's gap is typically 1 to 2 eV too narrow, and can close."], "values": {"r²SCAN_gap_without_the_coupling_eV": 0.29, "r²SCAN_gap_with_the_coupling_eV": 0.28, "valence_top_at": "zone-boundary point k = (0, 0, 0.5)", "conduction_bottom_at": "zone-boundary point k = (0, 0.5, −0.5)", "valence_spin_splitting_meV": 0, "valence_spin_splitting_coefficient_α_eV_Å": 0, "conduction_spin_splitting_meV": 0, "conduction_spin_splitting_coefficient_α_eV_Å": 0}, "structure": {"cell": {"a": 6.073, "b": 6.944, "c": 7.036, "alpha": 96.92, "beta": 108.57, "gamma": 108.27}, "sites": [["Cs", "1a", 0, 0, 0], ["Ag", "1g", 1, 0.5, 0.5], ["Br", "2i", -0.2519, 0.3941, 0.715], ["Br", "2i", 0.2172, 0.1217, 0.554], ["Br", "2i", 0.3494, 0.7097, 0.8294]], "relaxed_in": "r²SCAN+rVV10", "starting_structure": "a calculated one from the Alexandria database"}, "ground_state": {"method": "r²SCAN+rVV10", "program": "dft", "energy_above_hull_meV_per_atom": 56, "magnetic_order": "none"}, "notes_on_the_results": {"notes": ["Without the coupling, neither edge is a threefold level that lies clear of the other bands, so no split-off energy is given."]}, "run_times": {"this_property": ["r²SCAN single point, 2 runs (8 atoms): 14 s (36 k-points) and 33 s (150 k-points) on 4 vCPUs (Intel Xeon).", "r²SCAN single point with band energies, 2 runs (8 atoms, 80 k-points): 9 s (bands at 90 k-points) and 12 s (bands at 279 k-points) on 16 vCPUs (Intel Xeon).", "r²SCAN single point with band energies (8 atoms, 80 k-points, bands at 30 k-points): 26 s on 4 vCPUs (Intel Xeon).", "r²SCAN+SOC single point with band energies (8 atoms, 72 k-points, with a search for the band edges over many further k-points): 15 s on 16 vCPUs (Intel Xeon).", "Together these used 14 vCPU-minutes."]}}